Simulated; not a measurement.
{"film": "Rh", "face": "Rh(111)", "precursor": "Rh(EtCp)(CO)2", "co_reactants": ["CH3CH2I", "H2"], "abbreviations": {"EtCpH": "1-ethylcyclopentadiene, C7H10", "EtCp": "ethylcyclopentadienyl, C7H9"}, "about": "A calculated cycle of thermal atomic layer deposition (ALD), in growth on one face of the film itself, so it says nothing of nucleation on another material. Its values are calculated, and use a measurement only where they say so. The precursor and the process may never have been tried, and volatility wasn't calculated. * marks an adsorbed species, (g) a gas and (s) a solid. Formulas show which atoms are joined, and no multiple bonds.", "caveat": "In rev-vdW-DF2's tests of this slab with Cl, CO and an adatom, a finer k-mesh than the energies' moved an energy of adsorption by up to 0.01 eV (0.6%), a wider cell (where the site was the same) by 0.04 eV (2.1%), and more held layers by 0.06 eV (3.0%), where the percentages are of those energies' mean size. The clean slab has no moment in rev-vdW-DF2, but r²SCAN+rVV10 has a magnetic state that is 3 meV an atom lower, which isn't used.", "series": ["Thermal ALD on Rh(111) with CH3CH2I and then H2, in which the metal's precursor changes", "Thermal ALD on Rh(111) from Rh(EtCp)(CO)2, in which the co-reactant changes", "Thermal ALD from Rh(EtCp)(CO)2 and CH3CH2I and then H2, in which the film or its face changes"], "conditions": "Rh(EtCp)(CO)2 at 10 Pa for 2 s, then CH3CH2I at 100 Pa for 10 s, then H2 at 100 Pa for 10 s, each followed by 5 s in vacuum.", "method": {"slab": "The slab was cut from the crystal at rev-vdW-DF2's lattice (a = 3.811 Å), and is 6.6 Å thick, with its lowest 50% of atoms held.", "dft": "Plane-wave PAW DFT in our DFT code. Each adsorbed fragment and each step was calculated alone on a slab about 11 to 14 Å wide. Learned potentials proposed poses and paths, and rev-vdW-DF2 gave the structures and the adsorbates' harmonic vibrations. r²SCAN+rVV10, optB88-vdW and RPBE are single points on those. optB88-vdW is close kin to rev-vdW-DF2, so their agreement shows little. RPBE has no dispersion, and can leave a molecule unbound on those structures, which acts as a false barrier to its landing, so its kinetics means little for bulky precursors.", "network": "The steps were listed by rule: the loss of each ligand, the scissions of small fragments, chosen transfers of H and of ligands, and the ways to volatile products. A step outside that list may be faster. A metal complex or silane that any of our cycles doses is taken only in the pose in which it lands, even where a step makes it on the face. Some have a form that is lower by 0.2 to about 2 eV, so such a step can be far too slow. A larger ligand breaks down only by the one or two routes that a rough search with the learned potential PET-MAD found easiest, and takes H in one order. That choice matters: for one Ru precursor, adding other cycles' carbon fragments cut the growth 7 to 600 times, and the precursor's own deposition thousands of times.", "rates": "Harmonic transition-state theory, on the adsorbates' own modes less a saddle's lowest, with those under 50 cm⁻¹ raised to that, and ideal gases with their full entropy. There's no tunnelling, and equivalent paths count once. Diffusion and a molecule's landing in its adsorbed state are assumed to have no barrier. An atom joins or leaves a solid, with no barrier, as a bare adatom. On a flat face a lone one usually lies well above the solid, so the last ligand may leave more easily at a real step or island. A metal atom can also do so with one of the face's O, as at a kink, and in a further run with one halogen. Either can give etching, which may or may not be real. Where DFT's layers of a compound film's own elements, or of Al or Zn, gather into islands, atoms also pass straight between those and the solids, which can speed etching as well as growth, though a step's values are a lone adatom's. Other atoms first have to leave theirs.", "simulation": "Our own mean-field rate equations, with 15 sites a nm² and nothing fitted to measurements, ran from the clean face for up to 100 cycles. Residues can go on building up for thousands, so even a growth that isn't marked as still changing may later fall, or stop. By-products never return, one with a metal, Si or B but no C or H leaves no faster than its vapour pressure in that functional allows (where it isn't also a reactant, and the calculated solids and 100 Pa of O2 can make it up; RPBE's is often many powers of ten above the others', and can give false etching), and the face keeps its structure. In a cycle, residues stay on top and block the face, and a solid that their chemical potentials favour is only noted. The precursor was also run by itself, on the steps that all its cycles on this face share, and once more with its metal's carbides, nitrides, oxides and phosphides free to grow and one atomic layer of the film within reach. Any carbon of its own can also become graphite, with no barrier, in a third such run, and in no other. In those three its own O, and its N except on a nitride, are crowded as its other fragments are. No other solid has a surface of its own, so the model can miss the growth of an oxide that ends a real window. The cycles ended sooner only where they repeated exactly, or were very slow to integrate. Any others are marked as still changing if their deposit varied by over 5% plus 0.005 atoms a nm² in the last 30, unless they swing. A swing's mean can depend on the time steps. Bare foreign adatoms that are under 1e-20 a site name no solid, unless the face also holds islands of them, or bare carbon chains.", "crowding": "A fragment's binding weakens as in DFT's layers of it, or of one with the same two or more atoms other than H, and steeply beyond the densest, which a small cell can make too sharp for a large ligand. Any other, and NH3, is raised by the layer's spreading pressure times its van der Waals footprint, and if it's volatile by at most its binding. Any attraction in DFT's layers is left out, unless single atoms gather into islands. A gas with a calculated vapour pressure counts as volatile above 1e-4 Pa, a sharp switch that can itself start or stop the growth. Only this cycle's own layers lend their curves, so another cycle on this face may crowd the same fragment differently. A molecule that may lie on top of the layer takes almost no room, so one that evaporates slowly can pile up past a layer. A metal complex's saddle is raised as its reactants are, and any other by the mean of its two sides. There are no hydrogen bonds between unlike species, so NH3 and H2O are hindered too much. In 5678 of our rev-vdW-DF2 calculations of a fragment or a saddle in a layer of another, made after this rule was chosen, the mean rise was 0.52 eV, and 0.80 eV by this rule, whose mean error was 0.50 eV (77% of the rises' mean size). 40% of those layers were of O, CO, Cl or F, and 75% on pure metals. A full layer can jam, since a step's products need their whole size in it, which can give a false lack of growth. Growth can be very sensitive to those sizes: making one residue 7% smaller cut one cycle's a hundredfold, and giving fragments that differ only in H their own sizes, in place of one, moved some onsets by over 200 K, in several functionals alike. The model also assumes that H crowds only H, that bare metal atoms crowd only each other, that a co-reactant's own O, N, halogen, Si, B, Al or Zn species crowd only each other (but for O beside a halide or oxide precursor), and that all the rest crowd each other. In DFT's layers those groups do crowd each other. The assumption stands in for a real layer's defects and for reactions on top of it, so the groups' amounts can add up to more than a real face holds. One further run has a single group. Where a layer was calculated in two cells, and its lone fragment binds more strongly in the wider one than in the narrower, that gain counts as part of the crowding here, also for the fragments that take its curve, and so isn't in the printed steps."}, "checks_against_measurements": ["This model missed our pass mark against published processes (70% of each outcome right, and temperatures within 50 K, better than guessing their median and 75% in order). So did an earlier version, whose cases guided its changes. It ran at its own doses, on flat faces, and is fitted to no case, but wasn't built blind to any. Growth counted, self-limited or not, at any temperature that the paper tried, unless one foreign solid stayed favoured. The figures are rev-vdW-DF2's. Its new cases are too few for a pass. Of 6 processes that grew the metal, it grew it in 3, but all of those are just old cases with one more dose. In 6 that grew an oxide or a nitride, it grew no metal, but nothing else either. For 7 precursors, its temperatures of decomposition were a mean 219 K from the published ones (42% of the absolute temperature; +162 K with its sign), or 120 K (23%; +40 K) if their carbon can become graphite, against 85 K for guessing their median. Many of the published ones are only upper bounds, and one is disputed. On the old cases, which are no test of the changes, it grew the metal in 19 of the 24 that did (RPBE in 4, and rev-vdW-DF2 in 2 if every adsorbate crowds every other), and wrongly in 3 of the 11 that didn't. It was off by 78 K (16%; +58 K) in 18 lowest reported temperatures of growth, against 47 K for guessing, and by 267 K (50%; +255 K) in 8 of decomposition, or 126 K (24%; +37 K) with graphite, against 86 K. Temperatures outside 50 to 650 °C count as those ends, and without graphite 9 of the 15 precursors didn't decompose below 650 °C. Most of the processes that grew the metal burn the ligands of Ru, Rh or Ir, and none confirms the model's growth from a chloride, or of a silicide or an aluminide.", "Against the tabulated enthalpies of 26 whole reactions of 12 precursors (halides, carbonyls and RuO₄), for each molecule of precursor, the mean absolute error was 1.57 eV (47% of the mean size) in rev-vdW-DF2, 1.59 (47%) in r²SCAN+rVV10, 1.94 (57%) in optB88-vdW and 1.76 (52%) in RPBE. Every one was too far uphill in every method, so the methods' spread doesn't show this error. VASP repeated three of them in all but RPBE, and was a further 0.05 to 0.36 eV uphill (2% to 13% of the error). In rev-vdW-DF2, 93 differences between them of over 0.3 eV (5.1 on average) were 15% off, and 95% had the right sign. So rev-vdW-DF2 missed our pass mark (0.5 eV and 15%). For 3 that burn two precursors' ligands, the mean absolute error was 5.53 eV (8.9% of the mean size) in rev-vdW-DF2, 4.46 (7.1%) in r²SCAN+rVV10, 5.67 (9.1%) in optB88-vdW and 4.88 (7.8%) in RPBE. So rev-vdW-DF2 missed our pass mark (the same).", "Against 15 barriers of small molecules on Ru, Rh, Ir and NiAl, derived from measurements (three are those of functionals that match molecular beams, one of them RPBE), the mean absolute error was 0.41 eV (46% of the mean size) in rev-vdW-DF2, 0.50 (55%) in r²SCAN+rVV10, 0.35 (39%) in optB88-vdW and 0.16 (18%) in RPBE. On average rev-vdW-DF2 put the 7 from the gas 0.56 eV (77%) too low, the 5 splittings on the surface 0.29 eV (31%) too low and the 3 recombinations 0.28 eV (22%) too high. In rev-vdW-DF2, 29 differences between them of over 0.2 eV (0.87 on average) were 58% off, and 86% had the right sign. So rev-vdW-DF2 missed our pass mark (0.2 eV and 25%, with differences under 50% off and 85% right in sign). RPBE met it. Trends between faces are barely tested. No measured case had a halogen, a precursor or a large ligand, or was on Mo or a silicide.", "Against 9 binding energies of H, O and small molecules on Ru, Rh and Ir, derived from measurements, the mean absolute error was 0.33 eV (29% of the mean size) in rev-vdW-DF2, 0.49 (43%) in r²SCAN+rVV10, 0.33 (29%) in optB88-vdW and 0.29 (25%) in RPBE. In rev-vdW-DF2, all of them were too strong. RPBE's error is mostly that of NH₃ and two alkanes, which it binds too weakly or not at all. In rev-vdW-DF2, 7 differences between them of over 0.2 eV (0.61 on average) were 25% off, and 100% had the right sign. So rev-vdW-DF2 missed our pass mark (0.2 eV and 25%, with differences under 50% off and 85% right in sign). Trends between faces are barely tested. No measured case had a halogen, a precursor or a large ligand, or was on Mo or a compound."], "this_network": {"fragments": 88, "steps": {"with a saddle": 113, "with no saddle on their lowest proposed path": 1, "with an estimated top": 3, "dropped, since a fragment of theirs falls apart by itself": 3}, "layers": 12}, "how_steps_are_given": "Each functional's list is the reaction energy and the barrier (electronic, in eV), and log10 of the rate constant per second at 200, 300 and 400 °C. All are for the bare face, and count from reactants that lie apart, so crowding changes them. A rate is the constant times each reactant's coverage, and a landing's is for one site at its dose's pressure. The bonds and the prefactor are rev-vdW-DF2's, and the prefactor goes with the electronic barrier at 300 °C. The lists of fastest steps rank only scissions, chosen transfers and desorption, and not additions or most other reverse steps, which may be faster.", "cycle": {"simulation": "rev-vdW-DF2's at 350 °C", "outcome": "self-limited growth", "its last cycle's balance for each Rh atom, to two figures, without traces but with side reactions, which an endless supply of gas can make huge": "Rh(EtCp)(CO)2(g) + 0.24 CH3CH2I(g) + 5.8 H2(g) → Rh(s) + 0.34 cyclo[C(CHCH3)CHCHCHCH](g) + 0.35 C2H4(g) + 2 CO(g) + 4.4 CH4(g) + 0.21 HI(g)", "doubt": "For its gases to leave at 350 °C, the model's crowding has to weaken their binding: cyclo[C(CHCH3)CHCHCHCH]'s by at least 1.1 eV. On a real face they may stay, or react in another way.", "route": "One closed route along that cycle's net flows, for one unit of Rh. Others run beside it, so its net reaction needn't be the balance. On balance this route takes up no CH3CH2I and H2.", "net": {"reaction": "Rh(EtCp)(CO)2(g) → Rh(s) + 19/20 cyclo[C(CHCH3)CHCHCHCH](g) + 2 CO(g) + 7/20 CH4(g)", "electronic energy, and free energy at 200, 300 and 400 °C with each gas at 1 bar, in eV": {"rev-vdW-DF2": [2.13, 0.31, -0.03, -0.36], "r²SCAN+rVV10": [2.33, 0.51, 0.17, -0.16], "optB88-vdW": [2.02, 0.21, -0.13, -0.47], "RPBE": [1.94, 0.13, -0.21, -0.55]}, "agreement": "The functionals disagree on the sign at 300 °C, where they differ by up to 0.38 eV, or 281% of its mean size.", "by_other_methods": {"about": "Enthalpy at 298 K, partly from measurement. The gases and the solid's free atoms are in each method, in Gaussians, with rev-vdW-DF2's vibrations. The atoms condense by their elements' measured enthalpies of sublimation (CRC Handbook, 2000), and a compound forms from its elements in rev-vdW-DF2. It has no spin–orbit coupling, whose lowering of a heavy atom would put deposition further downhill. No rate or simulation uses it. Against the tabulated enthalpies of 12 reductions of gaseous halides and oxides by H₂, the mean absolute error was 0.46 eV (20% of the mean size) in ωB97M-V, 0.55 (23%) in ωB97M(2) and 0.35 (15%) in CCSD(T). So ωB97M-V missed our pass mark (0.5 eV and 15%). On the 26 reactions by which the slabs' methods were checked, the mean absolute error was 0.72 eV (21% of the mean size) in ωB97M-V, 0.85 (25%) in ωB97M(2) and 0.32 (9.4%) in CCSD(T). On the 3 that burn ligands, the mean absolute error was 1.68 eV (2.7% of the mean size) in ωB97M-V, 1.68 (2.7%) in ωB97M(2) and 0.32 (2.1%) in CCSD(T) (on the 1 that gave a value). No scored case had Rh or Ir.", "enthalpy_at_25_°C_eV": {"CCSD(T)": 1.48, "ωB97M-V": 1.06, "ωB97M(2)": 1.82}}}, "doses": [{"dose": "Rh(EtCp)(CO)2", "sum": "Rh(EtCp)(CO)2(g) → Rh(s) + 19/20 cyclo[C(CHCH3)CHCHCHCH](g) + 1/20 CCHCHC(C)CHC* + 2 CO(g) + 5/8 H2(g)", "steps": [{"step": "Rh(EtCp)(CO)2(g) → Rh(EtCp)(CO)2*", "rev-vdW-DF2": [-3.37, 0.0, 3.7, 3.7, 3.6], "r²SCAN+rVV10": [-3.89, 0.0, 3.7, 3.7, 3.6], "optB88-vdW": [-3.41, 0.0, 3.7, 3.7, 3.6], "RPBE": [-1.35, 0.0, 3.7, 3.7, 3.6]}, {"step": "Rh(EtCp)(CO)2* → Rh(EtCp)(CO)* + CO*", "rev-vdW-DF2": [-0.55, 0.04, 12.6, 12.6, 12.7], "r²SCAN+rVV10": [-0.57, 0.02, 12.8, 12.8, 12.8], "optB88-vdW": [-0.49, 0.04, 12.6, 12.6, 12.7], "RPBE": [-0.53, 0.1, 11.9, 12.1, 12.2], "bonds_at_the_saddle": "Rh–C 2.46 Å", "log10_prefactor": 13.0}, {"step": "Rh(EtCp)(CO)* → Rh(EtCp)* + CO*", "rev-vdW-DF2": [-0.06, 0.11, 11.5, 11.7, 11.9], "r²SCAN+rVV10": [-0.08, 0.08, 11.8, 12.0, 12.1], "optB88-vdW": [-0.01, 0.1, 11.6, 11.8, 12.0], "RPBE": [-0.15, 0.06, 12.0, 12.1, 12.2], "bonds_at_the_saddle": "Rh–C 2.71 Å", "log10_prefactor": 12.7}, {"step": "Rh(EtCp)* → Rh(cyclo[C(CHCH3)CHCHCHCH])* + H*", "rev-vdW-DF2": [-0.28, 0.82, 5.4, 6.6, 7.5], "r²SCAN+rVV10": [-0.47, 0.79, 5.7, 6.9, 7.7], "optB88-vdW": [-0.08, 0.92, 4.3, 5.7, 6.8], "RPBE": [0.58, 1.18, 1.5, 3.4, 4.8], "bonds_at_the_saddle": "C–H 1.57 Å", "log10_prefactor": 13.8}, {"step": "Rh(cyclo[C(CHCH3)CHCHCHCH])* → Rh* + cyclo[C(CHCH3)CHCHCHCH]*", "rev-vdW-DF2": [-0.01, 0.33, 9.3, 9.9, 10.3], "r²SCAN+rVV10": [0.01, 0.34, 9.1, 9.8, 10.2], "optB88-vdW": [-0.06, 0.29, 9.7, 10.2, 10.6], "RPBE": [0.03, 0.44, 8.1, 8.9, 9.4], "bonds_at_the_saddle": "Rh–C 2.57 Å", "log10_prefactor": 12.7}, {"step": "cyclo[C(CHCH3)CHCHCHCH]* → cyclo[C(CHCH2)CHCHCHCH]* + H*", "times": "1/20", "rev-vdW-DF2": [-0.15, 0.6, 7.4, 8.3, 9.0], "r²SCAN+rVV10": [-0.24, 0.57, 7.7, 8.6, 9.2], "optB88-vdW": [-0.04, 0.71, 6.2, 7.4, 8.2], "RPBE": [0.04, 0.75, 5.9, 7.1, 7.9], "bonds_at_the_saddle": "C–H 1.34 Å", "log10_prefactor": 13.6}, {"step": "cyclo[C(CHCH2)CHCHCHCH]* → cyclo[C(CHCH)CHCHCHCH]* + H*", "times": "1/20", "rev-vdW-DF2": [0.0, 0.54, 8.7, 9.5, 10.0], "r²SCAN+rVV10": [-0.07, 0.51, 9.0, 9.7, 10.2], "optB88-vdW": [0.11, 0.64, 7.6, 8.5, 9.2], "RPBE": [0.12, 0.66, 7.4, 8.4, 9.1], "bonds_at_the_saddle": "C–H 1.61 Å", "log10_prefactor": 14.2}, {"step": "cyclo[C(CHCH3)CHCHCHCH]* → cyclo[C(CHCH3)CHCHCHCH](g)", "times": "19/20", "rev-vdW-DF2": [3.64, 3.64, -19.2, -12.5, -7.9], "r²SCAN+rVV10": [4.16, 4.16, -24.9, -17.2, -11.8], "optB88-vdW": [3.5, 3.5, -17.7, -11.3, -6.8], "RPBE": [1.64, 1.64, 2.0, 5.0, 7.1], "log10_prefactor": 19.4}, {"step": "cyclo[C(CHCH)CHCHCHCH]* → cyclo[C(CHC)CHCHCHCH]* + H*", "times": "1/20", "rev-vdW-DF2": [0.0, 0.55, 8.5, 9.3, 9.9], "r²SCAN+rVV10": [-0.05, 0.56, 8.4, 9.3, 9.9], "optB88-vdW": [0.05, 0.62, 7.8, 8.8, 9.4], "RPBE": [0.02, 0.59, 8.0, 9.0, 9.6], "bonds_at_the_saddle": "C–H 1.59 Å", "log10_prefactor": 14.2}, {"step": "cyclo[C(CHC)CHCHCHCH]* → CHCHCHC(CH)CHC*", "times": "1/20", "rev-vdW-DF2": [0.55, 1.17, 0.9, 3.0, 4.5], "r²SCAN+rVV10": [0.51, 1.19, 0.7, 2.8, 4.3], "optB88-vdW": [0.66, 1.26, -0.1, 2.2, 3.8], "RPBE": [0.67, 1.26, -0.1, 2.2, 3.8], "bonds_at_the_saddle": "C–C 1.99 Å", "log10_prefactor": 13.3}, {"step": "CHCHCHC(CH)CHC* → CCHCHC(CH)CHC* + H*", "times": "1/20", "rev-vdW-DF2": [-0.14, 0.44, 9.7, 10.4, 10.8], "r²SCAN+rVV10": [-0.21, 0.41, 10.0, 10.6, 11.0], "optB88-vdW": [-0.07, 0.51, 9.0, 9.8, 10.3], "RPBE": [-0.1, 0.49, 9.2, 9.9, 10.5], "bonds_at_the_saddle": "C–H 1.59 Å", "log10_prefactor": 14.2}, {"step": "CCHCHC(CH)CHC* → CCHCHC(C)CHC* + H*", "times": "1/20", "rev-vdW-DF2": [-0.15, 0.42, 10.3, 10.9, 11.3], "r²SCAN+rVV10": [-0.17, 0.44, 10.0, 10.7, 11.1], "optB88-vdW": [-0.15, 0.42, 10.2, 10.8, 11.3], "RPBE": [-0.29, 0.3, 11.5, 11.9, 12.2], "bonds_at_the_saddle": "C–H 1.59 Å", "log10_prefactor": 14.6}, {"step": "CO* → CO(g)", "times": "2", "rev-vdW-DF2": [2.1, 2.1, -5.7, -1.9, 0.7], "r²SCAN+rVV10": [2.3, 2.3, -7.8, -3.7, -0.8], "optB88-vdW": [2.0, 2.0, -4.6, -1.0, 1.5], "RPBE": [1.58, 1.58, -0.2, 2.7, 4.6], "log10_prefactor": 16.6}, {"step": "2 H* → H2*, with no saddle by assumption", "times": "5/8", "note": "Many starts of H2* fell apart as they relaxed on the learned potential PET-MAD, so the simulation lets it split and rejoin with no saddle, beside any path that has one. DFT didn't test that.", "reaction_energy_eV": {"rev-vdW-DF2": 0.57, "r²SCAN+rVV10": 0.62, "optB88-vdW": 0.53, "RPBE": 0.53}}, {"step": "H2* → H2(g)", "times": "5/8", "rev-vdW-DF2": [0.47, 0.47, 9.4, 10.2, 10.7], "r²SCAN+rVV10": [0.65, 0.65, 7.4, 8.6, 9.3], "optB88-vdW": [0.39, 0.39, 10.3, 10.9, 11.3], "RPBE": [0.22, 0.22, 12.0, 12.3, 12.6], "log10_prefactor": 14.3}, {"step": "Rh* → Rh(s)", "reaction_energy_eV": {"rev-vdW-DF2": -1.55, "r²SCAN+rVV10": -1.62, "optB88-vdW": -1.47, "RPBE": -1.36}}]}, {"dose": "H2", "sum": "1/20 CCHCHC(C)CHC* + 5/8 H2(g) → 7/20 CH4(g)", "steps": [{"step": "CCHCHC(C)CHC* → CCHCHCCHC* + C*", "times": "1/20", "rev-vdW-DF2": [0.17, 1.19, 0.7, 2.9, 4.4], "r²SCAN+rVV10": [-0.02, 1.19, 0.7, 2.8, 4.4], "optB88-vdW": [0.27, 1.19, 0.7, 2.9, 4.4], "RPBE": [0.36, 1.22, 0.4, 2.6, 4.1], "bonds_at_the_saddle": "C–C 2.33 Å", "log10_prefactor": 13.3}, {"step": "CCHCHCCHC* → CHCCHCHC* + C*", "times": "1/20", "rev-vdW-DF2": [0.24, 1.34, -0.4, 2.0, 3.8], "r²SCAN+rVV10": [0.23, 1.43, -1.3, 1.3, 3.1], "optB88-vdW": [0.16, 1.23, 0.8, 3.0, 4.6], "RPBE": [0.08, 1.16, 1.5, 3.6, 5.1], "bonds_at_the_saddle": "C–C 2.15 Å", "log10_prefactor": 13.8}, {"step": "CHCCHCHC* → CCHCHC* + CH*", "times": "1/20", "rev-vdW-DF2": [-0.42, 0.83, 4.2, 5.6, 6.7], "r²SCAN+rVV10": [-0.61, 0.8, 4.5, 5.9, 6.9], "optB88-vdW": [-0.27, 0.89, 3.6, 5.1, 6.3], "RPBE": [-0.22, 0.88, 3.6, 5.2, 6.3], "bonds_at_the_saddle": "C–C 2.35 Å", "log10_prefactor": 13.0}, {"step": "CCHCHC* → CHCHC* + C*", "times": "1/20", "rev-vdW-DF2": [0.54, 1.53, -2.7, 0.0, 2.0], "r²SCAN+rVV10": [0.39, 1.54, -2.8, 0.0, 1.9], "optB88-vdW": [0.56, 1.56, -3.1, -0.3, 1.7], "RPBE": [0.59, 1.58, -3.3, -0.4, 1.6], "bonds_at_the_saddle": "C–C 2.08 Å", "log10_prefactor": 13.5}, {"step": "CHCHC* → CHC* + CH*", "times": "1/20", "rev-vdW-DF2": [-0.07, 1.14, 2.0, 4.1, 5.5], "r²SCAN+rVV10": [-0.16, 1.19, 1.5, 3.6, 5.1], "optB88-vdW": [0.0, 1.17, 1.7, 3.8, 5.2], "RPBE": [-0.01, 1.18, 1.6, 3.7, 5.2], "bonds_at_the_saddle": "C–C 2.00 Å", "log10_prefactor": 14.1}, {"step": "H2(g) → H2*", "times": "5/8", "rev-vdW-DF2": [-0.47, 0.0, 5.8, 5.7, 5.7], "r²SCAN+rVV10": [-0.65, 0.0, 5.8, 5.7, 5.7], "optB88-vdW": [-0.39, 0.0, 5.8, 5.7, 5.7], "RPBE": [-0.22, 0.0, 5.8, 5.7, 5.7]}, {"step": "H2* → 2 H*", "times": "5/8", "rev-vdW-DF2": [-0.57, 0.02, 13.0, 13.1, 13.1], "r²SCAN+rVV10": [-0.62, 0.01, 13.0, 13.1, 13.1], "optB88-vdW": [-0.53, 0.04, 13.0, 13.1, 13.1], "RPBE": [-0.53, 0.03, 13.0, 13.1, 13.1], "bonds_at_the_saddle": "H–H 1.17 Å", "log10_prefactor": 13.3}, {"step": "CHC* + H* → C2H2*", "times": "1/20", "rev-vdW-DF2": [-0.27, 0.7, 6.0, 7.3, 8.3], "r²SCAN+rVV10": [-0.17, 0.75, 5.4, 6.8, 7.8], "optB88-vdW": [-0.4, 0.7, 6.0, 7.3, 8.3], "RPBE": [-0.39, 0.7, 6.0, 7.3, 8.2], "bonds_at_the_saddle": "C–H 1.61 Å", "log10_prefactor": 13.5}, {"step": "C2H2* → 2 CH*", "times": "1/20", "rev-vdW-DF2": [-0.46, 0.68, 6.0, 7.1, 8.0], "r²SCAN+rVV10": [-0.57, 0.65, 6.3, 7.4, 8.2], "optB88-vdW": [-0.4, 0.73, 5.4, 6.7, 7.6], "RPBE": [-0.4, 0.72, 5.5, 6.8, 7.7], "bonds_at_the_saddle": "C–C 2.31 Å", "log10_prefactor": 13.1}, {"step": "C* + H* → CH*", "times": "3/20", "rev-vdW-DF2": [-0.28, 0.74, 5.5, 6.9, 7.8], "r²SCAN+rVV10": [-0.17, 0.82, 4.7, 6.2, 7.3], "optB88-vdW": [-0.35, 0.74, 5.5, 6.9, 7.9], "RPBE": [-0.37, 0.73, 5.6, 7.0, 8.0], "bonds_at_the_saddle": "C–H 1.61 Å", "log10_prefactor": 13.4}, {"step": "CH* + H* → CH2*", "times": "7/20", "rev-vdW-DF2": [0.59, 0.64, 6.3, 7.5, 8.4], "r²SCAN+rVV10": [0.65, 0.69, 5.7, 7.1, 8.0], "optB88-vdW": [0.56, 0.64, 6.3, 7.6, 8.4], "RPBE": [0.55, 0.62, 6.6, 7.8, 8.6], "bonds_at_the_saddle": "C–H 1.44 Å", "log10_prefactor": 13.2}, {"step": "CH2* + H* → CH3*", "times": "7/20", "rev-vdW-DF2": [0.18, 0.59, 6.7, 7.9, 8.7], "r²SCAN+rVV10": [0.23, 0.64, 6.1, 7.4, 8.3], "optB88-vdW": [0.12, 0.58, 6.8, 7.9, 8.8], "RPBE": [0.14, 0.58, 6.8, 7.9, 8.8], "bonds_at_the_saddle": "C–H 1.58 Å", "log10_prefactor": 13.1}, {"step": "CH3* + H* → CH4*", "times": "7/20", "rev-vdW-DF2": [0.05, 0.67, 6.7, 8.0, 9.0], "r²SCAN+rVV10": [0.22, 0.79, 5.3, 6.9, 8.1], "optB88-vdW": [-0.15, 0.57, 7.7, 8.9, 9.8], "RPBE": [-0.47, 0.44, 9.0, 10.0, 10.7], "bonds_at_the_saddle": "C–H 1.55 Å", "log10_prefactor": 13.9}, {"step": "CH4* → CH4(g)", "times": "7/20", "rev-vdW-DF2": [0.14, 0.14, 11.2, 11.3, 11.3], "r²SCAN+rVV10": [0.21, 0.21, 10.6, 10.8, 10.9], "optB88-vdW": [0.19, 0.19, 10.8, 10.9, 11.0], "RPBE": [-0.11, 0.0, 13.0, 13.1, 13.1], "log10_prefactor": 12.6}]}]}, "competing_reactions": {"fastest_steps_of_each_reactant_and_ligand": {"Rh(EtCp)(CO)2*": [{"step": "Rh(EtCp)(CO)2* → Rh(EtCp)(CO)* + CO*", "values": "as above"}, {"step": "Rh(EtCp)(CO)2* → Rh(CO)2* + (EtCp)*", "note": "Its top is the highest of several saddles.", "rev-vdW-DF2": [-0.74, 0.33, 10.4, 10.8, 11.1], "r²SCAN+rVV10": [-0.96, 0.23, 11.5, 11.7, 11.9], "optB88-vdW": [-0.57, 0.37, 10.0, 10.5, 10.9], "RPBE": [-0.05, 0.88, 4.6, 6.0, 7.0], "bonds_at_the_saddle": "Rh–C 2.94 Å", "log10_prefactor": 13.7}, {"step": "Rh(EtCp)(CO)2* → Rh(cyclo[C(CHCH3)CHCHCHCH])(CO)2* + H*", "rev-vdW-DF2": [-0.81, 0.53, 8.9, 9.6, 10.1], "r²SCAN+rVV10": [-1.08, 0.5, 9.3, 9.9, 10.4], "optB88-vdW": [-0.56, 0.62, 8.0, 8.9, 9.5], "RPBE": [0.07, 0.83, 5.7, 7.0, 7.9], "bonds_at_the_saddle": "C–H 1.57 Å", "log10_prefactor": 14.3}, {"step": "Rh(EtCp)(CO)2* → Rh(EtCp)(CO)2(g)", "rev-vdW-DF2": [3.37, 3.37, -16.7, -10.5, -6.2], "r²SCAN+rVV10": [3.89, 3.89, -22.2, -15.1, -10.1], "optB88-vdW": [3.41, 3.41, -17.1, -10.9, -6.5], "RPBE": [1.35, 1.35, 4.8, 7.2, 8.9], "log10_prefactor": 19.1}], "CH3CH2I*": [{"step": "CH3CH2I* → C2H4* + H* + I*", "note": "In DFT further bonds parted beyond its top. No minimum was found for CH2CH2I*, whose pieces stand for it.", "rev-vdW-DF2": [-1.58, 0.19, 11.8, 12.0, 12.2], "r²SCAN+rVV10": [-1.86, 0.21, 11.7, 11.9, 12.0], "optB88-vdW": [-1.49, 0.2, 11.7, 11.9, 12.1], "RPBE": [-1.22, 0.26, 11.1, 11.4, 11.6], "bonds_at_the_saddle": "C–H 1.20 Å", "log10_prefactor": 13.7}, {"step": "CH3CH2I* → C2H5* + I*", "rev-vdW-DF2": [-1.21, 0.39, 9.6, 10.2, 10.7], "r²SCAN+rVV10": [-1.4, 0.39, 9.6, 10.2, 10.7], "optB88-vdW": [-1.21, 0.4, 9.5, 10.1, 10.6], "RPBE": [-1.01, 0.54, 8.0, 8.9, 9.5], "bonds_at_the_saddle": "C–I 2.73 Å", "log10_prefactor": 13.6}, {"step": "CH3CH2I* → CH3CH2I(g)", "rev-vdW-DF2": [1.34, 1.34, 2.5, 4.8, 6.5], "r²SCAN+rVV10": [1.57, 1.57, 0.1, 2.8, 4.7], "optB88-vdW": [1.32, 1.32, 2.7, 5.0, 6.6], "RPBE": [0.32, 0.32, 13.0, 13.1, 13.1], "log10_prefactor": 16.6}], "H2*": [{"step": "H2* → 2 H*", "values": "as above"}, {"step": "H2* → H2(g)", "values": "as above"}], "(EtCp)*": [{"step": "(EtCp)* → cyclo[C(CHCH3)CHCHCHCH]* + H*", "rev-vdW-DF2": [-0.46, 0.34, 10.3, 10.8, 11.2], "r²SCAN+rVV10": [-0.56, 0.31, 10.7, 11.1, 11.4], "optB88-vdW": [-0.39, 0.43, 9.4, 10.1, 10.5], "RPBE": [-0.27, 0.48, 8.9, 9.7, 10.2], "bonds_at_the_saddle": "C–H 1.42 Å", "log10_prefactor": 13.8}], "CO*": [{"step": "CO* → CO(g)", "values": "as above"}, {"step": "CO* → C* + O*", "rev-vdW-DF2": [0.96, 2.8, -16.9, -11.8, -8.2], "r²SCAN+rVV10": [0.79, 2.83, -17.2, -12.1, -8.4], "optB88-vdW": [1.0, 2.84, -17.4, -12.2, -8.5], "RPBE": [1.24, 3.04, -19.5, -13.9, -10.0], "bonds_at_the_saddle": "C–O 1.86 Å", "log10_prefactor": 12.8}]}, "the_precursor_alone": {"about": "One dose and purge of the precursor on the clean face at 400 °C, in rev-vdW-DF2's simulation.", "gases_given_off_less_taken_up_per_nm2": {"H2(g)": 9.5, "CO(g)": 9.3, "Rh(EtCp)(CO)2(g)": -4.7, "cyclo[C(CHCH3)CHCHCHCH](g)": 1.8}, "left_on_each_nm2": {"CCHCHC(C)CHC*": 2.9}, "one_of_its_routes": "Rh(EtCp)(CO)2(g) → Rh(s) + cyclo[C(CHCH3)CHCHCHCH](g) + 2 CO(g) + 1/2 H2(g)", "steps": [{"step": "Rh(EtCp)(CO)2(g) → Rh(EtCp)(CO)2*", "values": "as above"}, {"step": "Rh(EtCp)(CO)2* → Rh(EtCp)(CO)* + CO*", "values": "as above"}, {"step": "Rh(EtCp)(CO)* → Rh(EtCp)* + CO*", "values": "as above"}, {"step": "Rh(EtCp)* → Rh(cyclo[C(CHCH3)CHCHCHCH])* + H*", "values": "as above"}, {"step": "Rh(cyclo[C(CHCH3)CHCHCHCH])* → Rh* + cyclo[C(CHCH3)CHCHCHCH]*", "values": "as above"}, {"step": "cyclo[C(CHCH3)CHCHCHCH]* → cyclo[C(CHCH3)CHCHCHCH](g)", "values": "as above"}, {"step": "CO* → CO(g)", "times": "2", "values": "as above"}, {"step": "2 H* → H2*, with no saddle by assumption", "times": "1/2", "values": "as above"}, {"step": "H2* → H2(g)", "times": "1/2", "values": "as above"}, {"step": "Rh* → Rh(s)", "values": "as above"}]}, "by_thermodynamics": {"about": "Each reactant's most favourable overall reaction by itself or with the film, whatever its rate, among the calculated solids and this network's gases, by rev-vdW-DF2's free energy at 300 °C.", "Rh(EtCp)(CO)2": {"reaction": "Rh(EtCp)(CO)2(g) → Rh(s) + 23/4 C(s) + CO2(g) + 9/4 CH4(g)", "electronic energy, and free energy at 200, 300 and 400 °C with each gas at 1 bar, in eV": {"rev-vdW-DF2": [-3.59, -4.76, -4.98, -5.18], "r²SCAN+rVV10": [-3.7, -4.86, -5.08, -5.29], "optB88-vdW": [-3.64, -4.8, -5.02, -5.23], "RPBE": [-2.69, -3.86, -4.08, -4.28]}, "agreement": "The functionals agree on the sign at 300 °C, where they differ by up to 1.00 eV, or 21% of its mean size."}, "CH3CH2I": {"reaction": "1/3 Rh(s) + CH3CH2I(g) → 1/3 RhI3(s) + 3/4 C(s) + 5/4 CH4(g)", "electronic energy, and free energy at 200, 300 and 400 °C with each gas at 1 bar, in eV": {"rev-vdW-DF2": [-1.23, -1.23, -1.22, -1.21], "r²SCAN+rVV10": [-1.34, -1.34, -1.33, -1.33], "optB88-vdW": [-1.33, -1.33, -1.32, -1.32], "RPBE": [-0.8, -0.8, -0.79, -0.78]}, "agreement": "The functionals agree on the sign at 300 °C, where they differ by up to 0.54 eV, or 46% of its mean size."}, "H2": "none"}, "decomposition_in_the_gas": {"method": "Single points in Gaussian bases in our DFT code, on PBE0-D3(BJ) structures, for the single steps that a search with the learned potential OrbMol-v2 found likeliest. Saddles have transition-state theory's rates, and bonds that break without one a ceiling, from rejoining at every collision. The rates are for 10 Pa of the vapour in 100 Pa of N2, and are forward ones alone, so less is lost where the products rejoin. Surfaces, chains and routes of several steps aren't counted, and can be far faster. Against 5 measured rates of silanes' and aluminium alkyls' eliminations at high pressure, the rates were off by a mean factor of 18.1 in ωB97M-V, 19.8 in PBE0-D3(BJ) and 86.0 in r²SCAN-D4. As free-energy barriers, in ωB97M-V, 8 differences between them of over 0.2 eV (0.68 on average) were 29% off, and 100% had the right sign. So ωB97M-V missed our pass mark (tenfold, with differences under 50% off and 85% right in sign). No transition metal's rate was checked, nor the slowing at low pressure. These rates aren't in the simulation.", "Rh(EtCp)(CO)2": {"fastest_at_400_°C": "Rh(EtCp)(CO)2 → Rh(EtCp)(CO) + CO", "log10 of a ceiling on the calculated channels' forward rate per second at 200, 300 and 400 °C": {"ωB97M-V": [-4.7, -0.7, 2.1], "PBE0-D3(BJ)": [-7.9, -3.3, -0.1], "r²SCAN-D4": [-9.3, -4.5, -1.1], "ωB97M(2)": [-7.3, -2.9, 0.3], "CCSD(T)": [-6.4, -2.1, 0.9]}}, "CH3CH2I": {"fastest_at_400_°C": "CH3CH2I → C2H5 + I", "log10 of a ceiling on the calculated channels' forward rate per second at 200, 300 and 400 °C": {"ωB97M-V": [-9.1, -5.1, -2.4], "PBE0-D3(BJ)": [-9.4, -5.3, -2.5], "r²SCAN-D4": [-8.0, -4.2, -1.5], "ωB97M(2)": [-10.2, -6.0, -3.1], "CCSD(T)": [-10.0, -5.8, -3.0]}}, "H2": {"fastest_at_400_°C": "H2 → 2 H", "log10 of a ceiling on the calculated channels' forward rate per second at 200, 300 and 400 °C": {"ωB97M-V": [-39.8, -31.6, -25.8], "PBE0-D3(BJ)": [-38.0, -30.1, -24.5], "r²SCAN-D4": [-39.4, -31.3, -25.6], "ωB97M(2)": [-39.8, -31.6, -25.8], "CCSD(T)": [-40.2, -31.9, -26.1]}}}}, "simulated_growth": {"about": "Simulated every 25 °C. Growth is the metal's atoms a nm² in the last cycle, and counts from 0.15. It's unlimited, as in chemical vapour deposition, if it's over 30 or if a dose of the precursor by itself still deposits over a quarter as much after 200 to 1,900 s of it, on the shared steps, which lack any traps or routes that this cycle's add. That deposit may then still be changing, by tenfold or more. What one reactant deposits otherwise is named at about that share, and etching is a net loss of the metal. Such rates assume an endless supply of gas. Self-limited growth needn't be saturated, since the cycle may clear the residues that stop a reactant by itself. A window is where growth is self-limited, the metal's share of the deposit is within 9 at.% of the film's, the precursor doesn't go on depositing with its residues, and no foreign solid is named. One is named only if it's favoured at the end of every dose (in unlimited growth, of the precursor's), among the elements and the incomplete set of compounds, nearly all binary, that were calculated. The face also has to hold over one atom a nm² of each of its foreign elements, even if only in whole ligands, so a solid may be favoured within a window too. Of several, the one that gains most for each of its atoms is named, though another may be more stable. Wherever growth passed those tests as self-limited, up to five cycles were also run with the precursor's dose 100 times as long, and likewise with that of any co-reactant with Al or Zn. The precursor's part of a deposit is its metal, and that co-reactant's is all the rest. Unless that part was then under 4.5 atoms a nm², or under 7.5 times the usual growth, whole runs followed with the dose 10 and 100 times as long, and one that swings gives its mean. A rise from one length to the next is steep if each usual dose's length adds over 0.15 atoms a nm², and over a quarter of the usual growth. Growth doesn't count as self-limited where that part passes 45 atoms a nm² (80 for the precursor on a metal, with a co-reactant of Si or B, or with one of Al or Zn where the precursor alone deposits under 0.15) with or after a steep rise, even if it then levels off. Where the hundredfold dose gave under 45, but over 13.5 and over 22.5 times the usual growth, a dose 1,000 times as long was run too, which counts only if its own rise is steep. All those runs start from the clean face, which a longer dose can poison sooner, so a rise can be missed. The amounts are given up to 400 °C, and not for the further runs. All four functionals put every checked deposition from a halide, a carbonyl or RuO4 too far uphill, by about half of its enthalpy's mean size, so a lack of growth, or etching, may be false even where they agree.", "doubt": "The precursor's carbon has no sink in the model's main runs, so any that stays shuts the face, and limits the growth by assumption. A lack of deposition by the precursor alone, or a window's upper end, is therefore no sign that it's stable. In the other limit, if its carbon can also become graphite with no barrier, which may be too easy, the precursor alone first goes on depositing at 325 °C in rev-vdW-DF2. Only bare C atoms and chains become graphite, so any other fragments can jam the face, and delay that by over 100 K.", "rev-vdW-DF2": {"outcomes": {"50 to 100 °C": "no growth of Rh", "125 to 150 °C": "self-limited growth", "175 to 225 °C": "self-limited growth, with solid C favoured", "250 °C": "no growth of Rh, with solid C favoured", "275 to 300 °C": "self-limited growth, with solid C favoured", "325 to 550 °C": "self-limited growth", "575 to 650 °C": "unlimited growth, with solid C favoured"}, "°C": [100, 150, 200, 250, 300, 350, 400], "Rh in a cycle": [0.086, 3.2, 4.1, 4.7], "Rh from the precursor alone, with no sink for its carbon": [0, 0, 0, 0.0074, 0.013, 0.021, 0.024], "Rh from the precursor alone, if its residues can form solids, and its carbon graphite, with no barrier": [0, 0, 0, 12, 17], "still_changing_in_the_last_cycle": "225 to 250 °C", "earlier_cycles_that_did_grow_where_the_last_doesn't,_if_ten_or_more": {"250 °C": 60}, "C left in broken ligands by its first dose": [15, 20, 20, 20, 20, 20, 20], "at_100_°C_where_the_cycles_give_no_growth": {"left_on_each_nm2": {"I*": 5.0, "cyclo[C(CHC)CHCHCHCH]*": 2.8, "H*": 0.19, "CCHCHC(C)CHC*": 0.077}, "most_limiting_step": "(EtCp)* + H* → EtCpH*, in the dose and purge of H2. Its barrier on the bare face is 0.91 eV. Made ten times faster both ways, it raises the growth a few cycles later from 0.086 to 0.17, the most of 8 tried that pile up no residue. Over the last 20 of 200 more cycles the mean growth is 0.17 with that haste, and 0.086 without."}}, "r²SCAN+rVV10": {"outcomes": {"50 to 125 °C": "no growth of Rh", "150 to 225 °C": "self-limited growth", "250 °C": "no growth of Rh, with solid C favoured", "275 °C": "no growth of Rh", "300 to 600 °C": "self-limited growth", "625 to 650 °C": "unlimited growth, with solid C favoured"}, "°C": [100, 150, 200, 250, 300, 350, 400], "Rh in a cycle": [0.03, 0.2, 0.27, 0.094, 3.0, 3.1, 3.1], "Rh from the precursor alone, with no sink for its carbon": [0.0077, 0, 0, 0, 0, 0, 0], "Rh from the precursor alone, if its residues can form solids, and its carbon graphite, with no barrier": [0.0077, 0, 0, 0, 0.022, 0.068, 7.9], "still_changing_in_the_last_cycle": "250 °C", "earlier_cycles_that_did_grow_where_the_last_doesn't,_if_ten_or_more": {"250 °C": 47}, "C left in broken ligands by its first dose": [14, 19, 21, 21, 21, 21, 21], "at_125_°C_where_the_cycles_give_no_growth": {"left_on_each_nm2": {"I*": 5.1, "H*": 4.3, "cyclo[C(CHC)CHCHCHCH]*": 2.5, "CCHCHC(C)CHC*": 0.33}}}, "optB88-vdW": {"outcomes": {"50 to 75 °C": "no growth of Rh", "100 to 125 °C": "self-limited growth", "150 to 300 °C": "self-limited growth, with solid C favoured", "325 to 475 °C": "self-limited growth", "500 to 650 °C": "unlimited growth, with solid C favoured"}, "°C": [100, 150, 200, 250, 300, 350, 400], "Rh in a cycle": [0.19, 1.1, 1.3, 1.1, 9.2, 14, 18], "Rh from the precursor alone, with no sink for its carbon": [0.011, 0.011, 0.029, 0.028, 0.033, 0.053, 0.37], "Rh from the precursor alone, if its residues can form solids, and its carbon graphite, with no barrier": [0.011, 0.011, 0.27, 0.61, 110, 130], "atoms a nm² in a cycle with longer doses of Rh(EtCp)(CO)2": {"225 °C": {"times as long": [1, 10, 100], "Rh": [1.4, 4.5, 15]}}, "C left in broken ligands by its first dose": [15, 20, 20, 20, 20, 20, 20], "at_75_°C_where_the_cycles_give_no_growth": {"left_on_each_nm2": {"I*": 5.1, "cyclo[C(CHC)CHCHCHCH]*": 2.8, "CO*": 0.08}, "most_limiting_step": "cyclo[C(CHCH3)CHCHCHCH]* → cyclo[C(CHCH3)CHCHCHCH](g), in the dose and purge of Rh(EtCp)(CO)2. Its barrier on the bare face is 3.50 eV. Made ten times faster both ways, it raises the growth a few cycles later from 0.084 to 0.14, the most of 6 tried that pile up no residue. Over the last 20 of 200 more cycles the mean growth is 0.14 with that haste, and 0.084 without."}}, "RPBE": {"outcomes": {"50 °C": "no growth of Rh", "75 to 100 °C": "unlimited growth, with solid C favoured", "125 °C": "growth, with solid C favoured; the deposit rises steeply with a longer dose of Rh(EtCp)(CO)2, to several layers", "150 to 650 °C": "unlimited growth, with solid C favoured"}, "°C": [100, 150, 200, 250, 300, 350, 400], "Rh in a cycle": [4.5, 36, 2.5, 380, 1400, 1300, 1000], "Rh from the precursor alone, with no sink for its carbon": [1.1, 0.35, 7.7, 10, 9.5, 28, 70], "Rh from the precursor alone, if its residues can form solids, and its carbon graphite, with no barrier": [1.1, 0.47, 120, 1800, 3800, 13000], "atoms a nm² in a cycle with longer doses of Rh(EtCp)(CO)2": {"125 °C": {"times as long": [1, 10, 100], "Rh": [20, 130, 410]}}, "still_changing_in_the_last_cycle": "150 to 175 °C", "C left in broken ligands by its first dose": [0.42, 4.9, 16, 16, 16, 17, 15], "at_50_°C_where_the_cycles_give_no_growth": {"left_on_each_nm2": {"CO*": 7.7, "I*": 4.0}, "most_limiting_step": "CO* → CO(g), in the dose and purge of Rh(EtCp)(CO)2. Its barrier on the bare face is 1.58 eV. Made ten times faster both ways, it raises the growth a few cycles later from 0.054 to 0.29, the most of 7 tried that pile up no residue. Over the last 20 of 200 more cycles the mean growth is 0.29 with that haste, and 0.054 without."}}, "rev-vdW-DF2, if every adsorbate crowds every other": {"50 to 100 °C": "no growth of Rh", "125 to 325 °C": "self-limited growth, with solid C favoured", "350 to 475 °C": "self-limited growth", "500 to 650 °C": "unlimited growth, with solid C favoured"}, "rev-vdW-DF2, if a metal atom can join or leave the film with one halogen, as at a kink": {"50 to 100 °C": "no growth of Rh", "125 to 150 °C": "self-limited growth", "175 to 225 °C": "self-limited growth, with solid C favoured", "250 °C": "no growth of Rh, with solid C favoured", "275 to 300 °C": "self-limited growth, with solid C favoured", "325 to 550 °C": "self-limited growth", "575 to 650 °C": "unlimited growth, with solid C favoured"}}, "one_simulated_cycle": {"about": "Cycle 3 of rev-vdW-DF2's simulation at 350 °C, on each nm². Only the largest amounts are given.", "doses": [{"dose": "Rh(EtCp)(CO)2", "gases_given_off_less_taken_up": {"H2(g)": 9.2, "CO(g)": 8.2, "Rh(EtCp)(CO)2(g)": -4.1, "cyclo[C(CHCH3)CHCHCHCH](g)": 1.2}, "left_after_its_purge": {"I*": 4.3, "CCHCHC(C)CHC*": 2.9}}, {"dose": "CH3CH2I", "gases_given_off_less_taken_up": {"CH3CH2I(g)": -0.97, "C2H4(g)": 0.97, "H2(g)": 0.48, "I2(g)": 0.059, "HI(g)": 0.02, "I(g)": 0.006}, "left_after_its_purge": {"I*": 4.9, "CCHCHC(C)CHC*": 2.9, "RhI3*": 0.057}}, {"dose": "H2", "gases_given_off_less_taken_up": {"H2(g)": -34, "CH4(g)": 18, "HI(g)": 0.83, "C2H4(g)": 0.47, "cyclo[C(CHCH3)CHCHCHCH](g)": 0.18}, "left_after_its_purge": {"I*": 4.3, "C*": 0.051}}]}, "simulated_window_up_to_400_°C": {"rev-vdW-DF2": "125 to 150 and 325 to 400 °C", "r²SCAN+rVV10": "150 to 225 and 300 to 400 °C", "optB88-vdW": "100 to 125 and 325 to 400 °C", "RPBE": "none", "agreement": "The functionals disagree on whether there is one.", "rev-vdW-DF2, if every adsorbate crowds every other": "350 to 400 °C", "rev-vdW-DF2, if a metal atom can join or leave the film with one halogen, as at a kink": "125 to 150 and 325 to 400 °C", "what the precursor's own deposition leaves of each window if its carbon can also become graphite with no barrier": {"rev-vdW-DF2": "125 to 150 and 325 °C", "r²SCAN+rVV10": "150 to 225 and 300 to 350 °C", "optB88-vdW": "100 to 125 and 325 °C"}, "caveat": "Within rev-vdW-DF2's window, a long dose of the precursor by itself favours solid C. It might go on decomposing on that solid, which the model can't show, so a real window may end far lower.", "solids_within_a_cycle": "At 350 °C rev-vdW-DF2 favours solid C after Rh(EtCp)(CO)2, by 0.94 eV an atom; and C after CH3CH2I, by 0.96 eV an atom. The model keeps such atoms on top, for another dose to remove, so a real film may be less pure, or that solid.", "self-limited growth, without the window's other conditions": {"rev-vdW-DF2": "125 to 225 and 275 to 400 °C", "r²SCAN+rVV10": "150 to 225 and 300 to 400 °C", "optB88-vdW": "100 to 400 °C", "RPBE": "none"}}}